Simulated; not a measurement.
{"material": "amorphous Si₄O₅N₂", "defect": "Bi in place of Si", "method": "These results are calculated by density functional theory, in the hybrid HSE06 unless a key names another functional. The film is modelled by 6 periodic cells, with no surface, which were chosen from 32 for a low energy, a wide gap and few dangling bonds. First learned NEP potentials quenched them from the melt at about 4 K/ps and a chosen density, with springs against gas molecules, and the learned PET-MAD-S 1.6 annealed those. r²SCAN then aged each by keeping whichever of over 100 local disturbances lowered it, and r²SCAN+rVV10 relaxed it to zero stress. Plain r²SCAN then relaxed its atoms once more. Each site is a random Si atom of a cell. The film only relaxes about the defect, and isn't melted or annealed with it, so an impurity that was there during growth may be bonded otherwise. Our plane-wave PAW DFT code relaxed each charge at fixed volume and spin, first in r²SCAN (500 eV) from distorted starts and from the neighbouring charges' structures, and then in HSE06 (450 eV) from the best of those, at the k-point (¼, ¼, ¼), with Γ too for the band edges. Spin–orbit coupling and zero-point motion are left out. Charged cells have Kumagai and Oba's correction, and vertical levels that of Gake et al., both in our own code, with the film's dielectric constants from perturbation theory in r²SCAN, at Γ in one to three of its cells.", "known_error": "In our tests, mostly on vacancies, H and main-group guests in oxides and nitrides, a site's thermodynamic level in HSE06 moved by 0.05 eV in VASP at the same structures (root mean square), by 0.2 in a cell four times as large, and by 0.2 with 60% more starts, which moved a mean of six sites by 0.1. Most hardly moved, and a few by 1 eV or more. Those starts moved HSE06's vertical levels by 0.4 eV, and formation energies in both HSE06 and r²SCAN by 0.2, apart from two sites in Si₃N₄. Where we compared them, HSE06's gaps of such cells lay from about 1.5 eV under measured ones (SiO₂ and AlN) to about 1 over (Nb₂O₅), so whether a level near an edge is in a real film's gap isn't settled.", "check_against_measurements": "We found no measured level of an identified defect in an amorphous nitride. In HSE06, eleven vertical levels in amorphous oxides were 0.9 eV from measured absorption, photoemission and detrapping energies (root mean square), which misses our bar of 0.6, though an absorption also has the attraction that these leave out. The error in a change was 1.2 eV, against 2.1 for predicting none. HSE06's thermodynamic levels in two silicate glasses failed against redox potentials in melts: under 80% of pairs were in order, and changes were worse than predicting none. A melt compensates each charge and these cells don't, and the errors follow the defect's charge, by about 1 eV for each unit.", "warnings": ["Some of these results are doubtful; see the notes after them."], "definitions": "A level is the Fermi level at which two relaxed charges are equal in energy, whatever barrier lies between them. A vertical level keeps the atoms of its first charge, and has no attraction between electron and hole. Each method's edges are its own highest filled and lowest empty levels of the same cell with nothing added. They can be tail states, and they and the film's own traps can lie on the miscoordinated atoms that a fast quench leaves. U is the level at which a charge gains an electron less that at which it loses one. It is given only at sites where every carrier is on or beside the defect, and the spin on the Bi changes in both steps with no bond between anions made or broken, so its mean needn't be the difference of the mean levels. A carrier counts as spread if under about half of it lies in a sphere of 15 atoms' volume. So small a cell can't hold a shallow, hydrogen-like state. A state with no unpaired electron is spin-restricted. Each method has its own state of each charge, which is the lowest that it found, except that one with a spread carrier has to be 0.7 eV lower to count, and one with a carrier trapped elsewhere 0.5 eV. Charges that weren't tried can be lower, as the film itself can trap further carriers. A bond is any contact within 0.45 Å of the covalent radii's sum that no third atom bridges at over 80°. Formation energies have the Fermi level at the method's own valence edge, and exchange atoms with rhombohedral Bi and Si. They leave out what the glass itself gained, where undoing the defect shows a gain. If the Bi held all the change, its formal valence would be the charge plus 4. An atom's spin or share is that in its Voronoi cell.", "charges_tried": ["+1", "0", "−1", "−2"], "site": "2 of 6", "place_angstrom": [5.29, 8.89, 5.67], "bonds_of_the_Si_that_was_there_in_r2scan": "O at 1.58, O at 1.60, O at 1.60, O at 1.62 Å", "the_host_cells_atoms_by_number_of_bonds_in_r2scan": {"N": {"3": 20}, "O": {"2": 50}, "Si": {"4": 40}}, "structure_before_relaxing_made_from_the_r2scan_host": {"lattice_angstrom": [[11.634, -0.256, 0.171], [-0.246, 10.845, -0.217], [0.17, -0.221, 11.274]], "positions_angstrom": {"N1": [8.32, 10.47, 7.7], "N2": [6.98, 2.44, 10.48], "N3": [9.08, 9.71, 2.35], "N4": [3.96, 1.21, 9.97], "N5": [8.33, 8.08, 0.65], "N6": [2.62, 1.89, 1.25], "N7": [1.81, 10.09, 5.14], "N8": [1.41, 1.36, 3.61], "N9": [5.89, -0.08, 9.21], "N10": [10.74, 10.32, 4.77], "N11": [5.42, 3.19, 5.36], "N12": [10.48, 3.26, 8.0], "N13": [1.07, 9.55, 2.85], "N14": [8.21, -0.28, 4.99], "N15": [11.22, 9.08, 0.45], "N16": [10.86, 7.43, 2.22], "N17": [5.6, 4.95, 9.58], "N18": [10.18, 1.37, 3.58], "N19": [5.34, 3.08, 8.09], "N20": [-0.11, 7.8, 4.72], "O21": [5.24, 10.31, 4.9], "O22": [11.15, 0.43, 7.83], "O23": [4.52, 2.61, 2.85], "O24": [7.87, 3.74, 8.15], "O25": [1.38, 0.36, 10.49], "O26": [5.9, 7.86, 4.61], "O27": [11.75, 2.07, 5.91], "O28": [9.12, 4.36, 5.88], "O29": [1.71, 5.86, 5.17], "O30": [5.25, 1.02, 0.85], "O31": [6.88, 5.55, 5.53], "O32": [10.81, 0.75, 0.96], "O33": [8.95, 2.41, 1.3], "O34": [11.31, 6.09, 7.1], "O35": [4.63, 5.37, 6.89], "O36": [10.32, 8.5, 7.99], "O37": [0.43, 4.8, 9.52], "O38": [9.09, 1.88, 6.39], "O39": [10.16, 10.27, 9.82], "O40": [7.41, 8.49, 9.22], "O41": [11.44, 5.17, 3.67], "O42": [3.54, 6.33, 0.11], "O43": [1.93, 2.99, 10.53], "O44": [6.6, 1.35, 3.65], "O45": [4.68, 5.6, 4.21], "O46": [3.8, 8.44, 5.98], "O47": [1.3, 2.67, 8.06], "O48": [5.39, 4.92, 1.01], "O49": [9.62, 3.59, 10.44], "O50": [6.78, 3.88, 3.09], "O51": [9.83, 5.87, 9.06], "O52": [6.67, 6.44, 2.63], "O53": [2.02, 3.88, 3.31], "O54": [6.73, 1.18, 6.71], "O55": [2.93, 9.96, 7.92], "O56": [6.09, 7.11, 11.06], "O57": [4.26, 7.54, 2.4], "O58": [2.06, 6.27, 2.49], "O59": [3.76, 0.11, 2.95], "O60": [8.78, 6.82, 6.79], "O61": [7.9, 4.72, 0.89], "O62": [6.95, 9.66, 11.48], "O63": [6.14, 9.01, 7.02], "O64": [4.24, 1.04, 7.07], "O65": [9.13, 6.36, 4.19], "O66": [6.45, 9.67, 2.68], "O67": [0.09, 3.08, 1.82], "O68": [2.95, 4.62, 8.71], "O69": [2.01, 8.18, 0.84], "O70": [1.51, 8.06, 6.86], "Si71": [2.51, 9.27, 6.49], "Si72": [1.54, 2.6, 2.43], "Si73": [11.56, 1.11, 4.63], "Si74": [6.72, -0.16, 4.16], "Si75": [0.34, 9.4, 4.43], "Si76": [10.49, 4.37, 9.31], "Si77": [3.0, 7.06, 1.46], "Si78": [7.26, 8.17, 10.78], "Si79": [9.61, -0.23, 3.99], "Si80": [10.37, 1.9, 1.97], "Si81": [0.77, 6.97, 5.93], "Si82": [4.51, 4.57, 8.3], "Si83": [0.61, 8.67, 1.5], "Si84": [8.27, 3.31, 0.14], "Si85": [5.83, 2.75, 3.75], "Si86": [5.39, 4.93, 5.53], "Si87": [6.72, 4.99, 1.93], "Si88": [8.46, 5.8, 5.57], "Si89": [2.5, 1.51, 10.84], "Si90": [2.34, -0.09, 3.72], "Si91": [1.65, 3.8, 9.18], "Si92": [5.25, 5.72, 11.05], "Si93": [8.2, 0.55, 6.51], "Si94": [1.43, 5.33, 3.64], "Si95": [11.58, -0.48, 11.16], "Si96": [4.25, 0.28, 8.54], "Si97": [6.59, 3.53, 9.15], "Si98": [11.54, 2.0, 7.51], "Si99": [5.68, 1.1, 10.53], "Si100": [7.59, 9.44, 1.58], "Si101": [9.94, 10.1, 8.23], "Si102": [10.06, 6.89, 7.78], "Si103": [6.86, 9.72, 8.29], "Si104": [9.06, 3.33, 7.1], "Si105": [5.33, 6.9, 3.45], "Si106": [5.42, 2.12, 6.72], "Si107": [4.08, 1.36, 1.93], "Si108": [10.67, 6.61, 3.7], "Si109": [9.84, 8.48, 1.32], "Bi110": [5.29, 8.89, 5.67]}}, "gap_in_hse06_ev": 5.33, "gap_in_r2scan_ev": 4.35, "levels": [{"charges": "+1/0", "above_valence_edge_in_hse06_ev": 0.15, "below_conduction_edge_in_hse06_ev": 5.17, "notes_on_hse06": ["Here a carrier lies mainly on the film's atoms beyond the defect's first neighbours at charge +1 and 0, in a trap that the film has anyway or that the defect made."]}, {"charges": "0/−1", "above_valence_edge_in_hse06_ev": 1.43, "below_conduction_edge_in_hse06_ev": 3.9, "above_valence_edge_in_r2scan_ev": 0.8, "notes_on_hse06": ["Here a carrier lies mainly on the film's atoms beyond the defect's first neighbours at charge 0, in a trap that the film has anyway or that the defect made."]}, {"charges": "−1/−2", "above_valence_edge_in_hse06_ev": 3.76, "below_conduction_edge_in_hse06_ev": 1.57, "above_valence_edge_in_r2scan_ev": 3.14}], "vertical_levels": [{"from_charge": "−1", "to_charge": "−2", "above_valence_edge_in_hse06_ev": 5.0, "below_conduction_edge_in_hse06_ev": 0.32}, {"from_charge": "−2", "to_charge": "−1", "above_valence_edge_in_hse06_ev": 2.69, "below_conduction_edge_in_hse06_ev": 2.64}], "states_in_hse06": [{"charge": "+1", "unpaired_electrons": 2, "carriers": "some trapped elsewhere in the film", "lowest_of_the_charges_tried_at_fermi_levels": "below 0.15 eV", "correction_included_in_hse06_ev": 0.78, "bonds_of_the_added_Bi": "O at 2.03, O at 2.04, O at 2.45 Å", "atoms_with_most_spin": [{"atom": "N5", "spin": 0.86, "from_the_added_atom_angstrom": 6.0, "bonds": "Si at 1.71, Si at 1.71 Å"}, {"atom": "N19", "spin": 0.71, "from_the_added_atom_angstrom": 5.7, "bonds": "Si at 1.77, Si at 1.79, Si at 1.80 Å"}, {"atom": "O64", "spin": 0.13, "from_the_added_atom_angstrom": 4.4, "bonds": "Si at 1.65, Si at 1.66 Å"}], "unpaired_electrons_tried_in_either_method": [0, 2], "starts": {"HSE06": 1, "r²SCAN": 15}, "largest_force_ev_per_angstrom": 0.035, "relaxed_positions_of_atoms_that_moved_over_0.15_angstrom": {"N1": [8.32, 10.36, 7.81], "N3": [8.67, 9.36, 2.66], "N5": [8.67, 7.68, 0.41], "N6": [2.74, 1.97, 1.33], "N9": [5.93, 0.04, 9.32], "N11": [5.39, 3.56, 5.31], "N13": [1.19, 9.45, 2.91], "N14": [8.08, -0.18, 5.19], "N15": [11.02, 9.3, 0.78], "N16": [10.82, 7.48, 2.36], "N17": [5.43, 4.82, 9.48], "N18": [10.11, 1.15, 3.52], "N19": [5.34, 3.17, 7.81], "N20": [0.03, 7.74, 4.81], "O21": [5.21, 11.84, 4.84], "O23": [4.94, 2.54, 2.81], "O25": [1.36, 0.42, 10.76], "O26": [6.0, 8.66, 3.5], "O28": [8.93, 4.27, 5.83], "O29": [1.87, 5.78, 5.04], "O31": [6.92, 5.93, 5.63], "O32": [10.43, 0.91, 0.74], "O33": [8.87, 2.65, 1.42], "O34": [11.67, 6.16, 7.21], "O35": [4.64, 5.63, 6.87], "O36": [10.46, 8.5, 7.9], "O38": [9.14, 1.84, 6.54], "O39": [10.34, 10.13, 9.78], "O40": [7.67, 9.05, 9.95], "O42": [3.46, 6.44, -0.16], "O44": [7.39, 2.27, 4.08], "O45": [4.86, 6.28, 4.28], "O46": [4.36, 9.02, 5.69], "O48": [5.22, 4.98, 0.91], "O50": [6.67, 4.43, 3.11], "O52": [6.58, 6.71, 2.21], "O54": [6.8, 1.33, 7.03], "O55": [3.14, 9.93, 7.86], "O56": [6.24, 6.9, 10.75], "O57": [4.06, 7.63, 2.09], "O58": [2.08, 6.07, 2.27], "O60": [9.04, 6.75, 6.78], "O61": [7.77, 4.82, 0.7], "O62": [6.6, 8.93, 12.24], "O63": [6.12, 8.62, 7.93], "O64": [4.22, 1.25, 7.23], "O66": [6.52, 10.99, 2.68], "O67": [0.06, 2.93, 1.87], "O68": [2.86, 4.54, 8.47], "O69": [1.72, 8.08, 0.7], "O70": [2.13, 7.9, 6.62], "Si71": [2.9, 9.31, 6.34], "Si74": [6.88, 0.78, 4.35], "Si77": [2.82, 7.03, 1.22], "Si78": [7.32, 8.02, 11.13], "Si79": [9.51, -0.39, 4.09], "Si81": [1.08, 6.92, 5.9], "Si82": [4.41, 4.64, 8.13], "Si85": [6.05, 3.13, 3.8], "Si86": [5.41, 5.26, 5.47], "Si87": [6.6, 5.18, 1.72], "Si92": [5.15, 5.73, 10.88], "Si93": [8.19, 0.58, 6.76], "Si95": [11.5, -0.4, 11.27], "Si100": [6.96, 9.48, 2.42], "Si102": [10.32, 6.88, 7.77], "Si103": [6.93, 9.77, 8.72], "Si105": [5.28, 7.26, 3.03], "Si106": [5.41, 2.04, 6.4], "Si109": [9.69, 8.47, 1.53], "Bi110": [6.31, 8.48, 5.92]}}, {"charge": "0", "unpaired_electrons": 1, "carriers": "some trapped elsewhere in the film", "lowest_of_the_charges_tried_at_fermi_levels": "above 0.15 eV and below 1.43 eV", "formation_energy_in_r2scan_ev": 7.35, "bonds_of_the_added_Bi": "O at 2.02, O at 2.03, O at 2.46 Å", "atoms_with_most_spin": [{"atom": "N5", "spin": 0.86, "from_the_added_atom_angstrom": 6.1, "bonds": "Si at 1.71, Si at 1.72 Å"}], "unpaired_electrons_tried_in_either_method": [1], "starts": {"HSE06": 2, "r²SCAN": 21}, "largest_force_ev_per_angstrom": 0.022, "relaxed_positions_of_atoms_that_moved_over_0.15_angstrom": {"N1": [8.33, 10.36, 7.82], "N3": [8.66, 9.36, 2.68], "N5": [8.66, 7.69, 0.42], "N9": [5.92, 0.03, 9.31], "N11": [5.34, 3.57, 5.31], "N13": [1.19, 9.44, 2.92], "N14": [8.08, -0.17, 5.19], "N15": [11.02, 9.3, 0.79], "N16": [10.8, 7.48, 2.37], "N17": [5.48, 4.88, 9.47], "N18": [10.11, 1.15, 3.52], "N19": [5.31, 3.14, 7.86], "N20": [0.02, 7.73, 4.81], "O21": [5.22, 11.9, 4.84], "O23": [4.93, 2.53, 2.79], "O25": [1.34, 0.41, 10.77], "O26": [5.99, 8.67, 3.5], "O28": [8.95, 4.27, 5.85], "O29": [1.86, 5.78, 5.03], "O31": [6.91, 5.91, 5.65], "O32": [10.4, 0.89, 0.74], "O33": [8.85, 2.64, 1.41], "O34": [11.67, 6.15, 7.2], "O35": [4.61, 5.63, 6.87], "O36": [10.47, 8.49, 7.89], "O38": [9.16, 1.83, 6.55], "O39": [10.33, 10.11, 9.79], "O40": [7.67, 9.05, 9.96], "O42": [3.45, 6.45, -0.16], "O44": [7.4, 2.31, 4.07], "O45": [4.87, 6.31, 4.3], "O46": [4.34, 9.03, 5.71], "O48": [5.2, 5.0, 0.91], "O50": [6.61, 4.43, 3.11], "O51": [9.99, 5.89, 9.04], "O52": [6.58, 6.71, 2.22], "O54": [6.8, 1.33, 7.04], "O55": [3.1, 9.87, 7.93], "O56": [6.21, 6.94, 10.8], "O57": [4.05, 7.63, 2.1], "O58": [2.07, 6.07, 2.27], "O60": [9.03, 6.75, 6.79], "O61": [7.76, 4.82, 0.72], "O62": [6.61, 8.98, 12.25], "O63": [6.14, 8.61, 7.94], "O66": [6.53, 11.02, 2.7], "O67": [0.05, 2.92, 1.86], "O68": [2.88, 4.57, 8.51], "O69": [1.71, 8.08, 0.71], "O70": [2.11, 7.9, 6.62], "Si71": [2.89, 9.32, 6.38], "Si74": [6.89, 0.82, 4.38], "Si77": [2.82, 7.03, 1.21], "Si78": [7.31, 8.04, 11.14], "Si79": [9.5, -0.38, 4.1], "Si80": [10.22, 1.9, 1.97], "Si81": [1.07, 6.92, 5.9], "Si82": [4.45, 4.58, 8.13], "Si85": [6.01, 3.13, 3.82], "Si86": [5.39, 5.25, 5.5], "Si87": [6.58, 5.18, 1.72], "Si92": [5.15, 5.73, 10.86], "Si93": [8.19, 0.59, 6.77], "Si95": [11.48, -0.41, 11.28], "Si97": [6.49, 3.52, 9.04], "Si100": [6.95, 9.51, 2.44], "Si102": [10.32, 6.87, 7.78], "Si103": [6.92, 9.77, 8.73], "Si105": [5.28, 7.27, 3.04], "Si106": [5.37, 2.06, 6.49], "Si109": [9.68, 8.48, 1.54], "Bi110": [6.28, 8.46, 5.93]}}, {"charge": "−1", "unpaired_electrons": 0, "carriers": "on or beside the defect", "lowest_of_the_charges_tried_at_fermi_levels": "above 1.43 eV and below 3.76 eV", "formation_energy_in_r2scan_ev": 8.15, "correction_included_in_hse06_ev": 0.04, "bonds_of_the_added_Bi": "O at 2.02, O at 2.04, O at 2.43 Å", "unpaired_electrons_tried_in_either_method": [0, 2], "starts": {"HSE06": 1, "r²SCAN": 24}, "largest_force_ev_per_angstrom": 0.021, "relaxed_positions_of_atoms_that_moved_over_0.15_angstrom": {"N1": [8.32, 10.36, 7.82], "N3": [8.68, 9.36, 2.68], "N5": [8.67, 7.65, 0.43], "N6": [2.73, 1.96, 1.32], "N9": [5.91, 0.04, 9.3], "N11": [5.35, 3.57, 5.31], "N13": [1.21, 9.44, 2.94], "N14": [8.08, -0.16, 5.19], "N15": [11.04, 9.34, 0.83], "N16": [10.83, 7.49, 2.37], "N17": [5.47, 4.89, 9.47], "N18": [10.12, 1.16, 3.51], "N19": [5.32, 3.14, 7.86], "N20": [0.02, 7.74, 4.81], "O21": [5.23, 11.9, 4.84], "O23": [4.93, 2.54, 2.8], "O25": [1.35, 0.42, 10.75], "O26": [5.99, 8.7, 3.49], "O28": [8.96, 4.27, 5.85], "O29": [1.87, 5.79, 5.02], "O31": [6.92, 5.91, 5.65], "O32": [10.42, 0.94, 0.71], "O33": [8.85, 2.64, 1.42], "O34": [11.68, 6.16, 7.21], "O35": [4.62, 5.63, 6.88], "O36": [10.47, 8.49, 7.9], "O38": [9.16, 1.83, 6.55], "O39": [10.34, 10.12, 9.79], "O40": [7.64, 9.05, 9.94], "O42": [3.48, 6.48, -0.16], "O44": [7.4, 2.31, 4.07], "O45": [4.86, 6.33, 4.33], "O46": [4.34, 9.04, 5.69], "O48": [5.21, 5.02, 0.9], "O50": [6.62, 4.43, 3.11], "O51": [9.98, 5.87, 9.03], "O52": [6.55, 6.71, 2.26], "O54": [6.81, 1.34, 7.04], "O55": [3.11, 9.88, 7.92], "O56": [6.24, 6.96, 10.79], "O57": [4.02, 7.65, 2.13], "O58": [2.08, 6.06, 2.25], "O60": [9.04, 6.75, 6.78], "O61": [7.75, 4.81, 0.72], "O62": [6.63, 8.98, 12.22], "O63": [6.11, 8.65, 7.9], "O66": [6.54, 11.01, 2.69], "O67": [0.05, 2.93, 1.87], "O68": [2.88, 4.57, 8.5], "O69": [1.72, 8.1, 0.72], "O70": [2.13, 7.9, 6.61], "Si71": [2.9, 9.33, 6.37], "Si74": [6.9, 0.81, 4.36], "Si77": [2.82, 7.04, 1.22], "Si78": [7.43, 8.01, 11.16], "Si79": [9.5, -0.39, 4.08], "Si81": [1.08, 6.93, 5.9], "Si82": [4.45, 4.58, 8.14], "Si83": [0.5, 8.73, 1.6], "Si85": [6.02, 3.13, 3.82], "Si86": [5.39, 5.26, 5.5], "Si87": [6.58, 5.2, 1.72], "Si92": [5.18, 5.77, 10.87], "Si93": [8.19, 0.59, 6.76], "Si95": [11.49, -0.41, 11.29], "Si100": [6.98, 9.49, 2.4], "Si102": [10.32, 6.87, 7.78], "Si103": [6.91, 9.77, 8.73], "Si105": [5.27, 7.29, 3.06], "Si106": [5.38, 2.06, 6.48], "Si109": [9.65, 8.41, 1.46], "Bi110": [6.3, 8.49, 5.89]}}, {"charge": "−2", "unpaired_electrons": 1, "carriers": "on or beside the defect", "lowest_of_the_charges_tried_at_fermi_levels": "above 3.76 eV", "formation_energy_in_r2scan_ev": 11.29, "correction_included_in_hse06_ev": 0.79, "bonds_of_the_added_Bi": "O at 2.07, O at 2.08, O at 2.52 Å", "atoms_with_most_spin": [{"atom": "Bi110", "spin": 0.55}], "unpaired_electrons_tried_in_either_method": [1], "starts": {"HSE06": 1, "r²SCAN": 24}, "largest_force_ev_per_angstrom": 0.019, "relaxed_positions_of_atoms_that_moved_over_0.15_angstrom": {"N1": [8.3, 10.32, 7.83], "N3": [8.7, 9.39, 2.67], "N5": [8.7, 7.69, 0.42], "N11": [5.29, 3.55, 5.3], "N13": [1.21, 9.45, 2.96], "N14": [8.17, -0.08, 5.14], "N15": [11.06, 9.38, 0.85], "N16": [10.84, 7.5, 2.35], "N17": [5.47, 4.9, 9.47], "N18": [10.17, 1.19, 3.47], "N19": [5.31, 3.14, 7.87], "O21": [5.25, 11.89, 4.83], "O23": [4.91, 2.51, 2.78], "O25": [1.37, 0.41, 10.73], "O26": [6.04, 8.66, 3.59], "O28": [9.03, 4.22, 5.86], "O29": [1.87, 5.85, 5.02], "O31": [6.94, 5.74, 5.57], "O32": [10.46, 0.98, 0.66], "O33": [8.87, 2.64, 1.41], "O34": [11.61, 6.1, 7.17], "O35": [4.6, 5.61, 6.87], "O36": [10.43, 8.46, 7.88], "O38": [9.2, 1.78, 6.65], "O39": [10.38, 10.06, 9.79], "O40": [7.63, 9.24, 10.1], "O42": [3.52, 6.57, -0.16], "O44": [7.38, 2.32, 4.04], "O45": [4.82, 6.25, 4.3], "O46": [4.18, 8.98, 5.72], "O48": [5.2, 5.05, 0.88], "O50": [6.57, 4.4, 3.08], "O52": [6.56, 6.7, 2.29], "O54": [6.84, 1.41, 7.0], "O56": [6.31, 6.97, 10.76], "O57": [4.07, 7.69, 2.18], "O58": [2.12, 6.08, 2.24], "O60": [9.0, 6.7, 6.76], "O61": [7.74, 4.81, 0.73], "O62": [6.59, 8.9, 12.32], "O63": [6.12, 8.45, 8.18], "O66": [6.53, 11.0, 2.69], "O68": [2.87, 4.55, 8.51], "O69": [1.75, 8.14, 0.75], "O70": [1.97, 7.96, 6.7], "Si71": [2.79, 9.34, 6.41], "Si74": [6.92, 0.81, 4.36], "Si77": [2.88, 7.1, 1.24], "Si78": [7.44, 8.05, 11.2], "Si79": [9.52, -0.34, 4.06], "Si81": [1.02, 6.94, 5.9], "Si82": [4.45, 4.58, 8.14], "Si83": [0.51, 8.74, 1.61], "Si85": [5.98, 3.11, 3.82], "Si86": [5.39, 5.25, 5.5], "Si87": [6.57, 5.21, 1.72], "Si92": [5.21, 5.81, 10.85], "Si93": [8.16, 0.54, 6.76], "Si97": [6.49, 3.53, 9.04], "Si100": [6.99, 9.47, 2.47], "Si102": [10.27, 6.84, 7.76], "Si103": [6.89, 9.73, 8.78], "Si105": [5.3, 7.29, 3.13], "Si106": [5.39, 2.08, 6.46], "Si109": [9.66, 8.44, 1.46], "Bi110": [6.17, 8.62, 6.1]}}], "notes_on_the_results": {"warnings": ["HSE06 often shares a hole between two O in silica, as at five of our six sites of Al there, where spin resonance finds it on one."]}}